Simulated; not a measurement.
{"formula": "HgSe", "space_group": "F-43m", "property": "the elastic constants, and the bulk, shear and Young's moduli", "method": {"name": "small strains, starting from the crystal as relaxed in OFR2", "program": "VASP 6.6.1", "run_in": "OFR2", "as_run": ["VASP strained the relaxed crystal, in OFR2."], "in_general": "The cell is strained slightly along each independent direction, its atoms are relaxed, and the elastic constants are read from the stresses, in the ground state's own method and magnetic order. The moduli are Hill's means for a dense polycrystal at 0 K. They say how a perfect crystal gives at first, and nothing of when it yields or breaks. Our DFT code, VASP or ABINIT gives the forces and stresses, and our own scripts fit the constants to them. Outside our DFT code they also relax the atoms, and they correct VASP's stress for its cutoff."}, "notes": ["VASP strained the relaxed crystal, in OFR2."], "structure": {"cell": {"a": 6.141}, "sites": [["Hg", "4a", 0, 0, 0], ["Se", "4c", 0.25, 0.25, 0.25]], "relaxed_in": "OFR2", "starting_structure": "a measured one from the Crystallography Open Database"}, "values": {"bulk_modulus_in_GPa": 51, "shear_modulus_in_GPa": 13, "Young's_modulus_in_GPa": 36}, "notes_on_the_results": {"notes": ["Elastic constants in GPa (atoms relaxed under strains of about 2%): C₁₁ = 60.0, C₁₂ = 46.7, C₄₄ = 20.4.", "A polycrystal, by Hill's mean: bulk modulus 51.1 GPa, shear modulus 13.0 GPa, Young's modulus 36.0 GPa, Poisson's ratio 0.38."]}, "run_times": {"this_calculation": ["The learned potential PET-OMat, finite-difference Hessian to precondition DFT's relaxation, 2 runs (2 atoms): 7 to 8 s each on 4 vCPUs (AMD EPYC).", "VASP, OFR2 relaxation in a fixed cell for the elastic constants, 2 runs (2 atoms, 19×19×19 k-mesh, 3 steps): 3.5 to 4.7 min each on 32 vCPUs.", "Together these used 4.4 vCPU-hours."]}}